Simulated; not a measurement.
{"formula": "Ni6SiSe2", "space_group": "I4mm", "property": "orbital make-up of the electronic states", "method": {"name": "r²SCAN, with Löwdin's projections of the states", "program": "our DFT code", "known_error": "In our tests on 61 crystals, our DFT code and VASP agreed within 0.05 eV on a centre and 1 point on a share nine times in ten, but another choice of orbitals often changes a share by 10 to 60% of itself, and typically moves a centre by 0.1 eV, or by 0.3 for an early metal's d and 0.7 for a metal's p."}, "notes": ["Our DFT code projects the states on free atoms' orbitals, made orthogonal by Löwdin's method, and our own script averages over energy, so counts and shares are approximate.", "A shell's centre is the mean energy of the middle 80% of its filled states, over all its element's atoms, and its marks are the means around their 10% and 90% points. Its count includes its share of the bonds, so a formally empty shell has one too.", "Energies are from the Fermi level, and states are counted down to −12 eV, or −17 for Si 3p and Se 4p. A shell may have gaps between its marks, so its centre is a mean and needn't be a level. Weight in a distant band can pull a mark far out, and the centre too.", "Densities of states are of both spins, and are converged to about 5%, except beside narrow peaks and in dips. Those at the Fermi level are averaged over about 0.1 eV, so beside a steep edge they take in its tail.", "The rest of the states lies in shells that aren't named, such as most elements' outer s, or in no orbital, as between the atoms. Most metals' empty p shells aren't projected on, so their neighbours' counts and shares take in part of that weight.", "These states are calculated without spin–orbit coupling, which would split Se 4p."], "caution": "The crystal's structure or ground state is in some doubt; see the notes after the results.", "structure": {"cell": {"a": 3.551, "c": 18.23}, "sites": [["Ni", "2a", 0, 0, 0], ["Ni", "2a", 0, 0, 0.299], ["Ni", "4b", 0, 0.5, 0.0915], ["Ni", "4b", 0, 0.5, 0.4082], ["Si", "2a", 0, 0, 0.4984], ["Se", "2a", 0, 0, 0.1733], ["Se", "2a", 0, 0, 0.8175]], "relaxed_in": "r²SCAN", "starting_structure": "a calculated one from the Materials Project"}, "values": {"filled_shells": {"Ni 3d": {"electrons_per_atom": 8.9, "centre_eV": -2.2, "lower_mark_eV": -4.4, "upper_mark_eV": -0.8}, "Si 3p": {"electrons_per_atom": 3.1, "centre_eV": -5.22, "lower_mark_eV": -7.5, "upper_mark_eV": -2.6}, "Se 4p": {"electrons_per_atom": 4.5, "centre_eV": -5.21, "lower_mark_eV": -7.3, "upper_mark_eV": -1.7}}, "states_at_the_fermi_level_per_eV_per_atom": 0.43, "mean_states_per_eV_per_atom_in_ranges_from_the_fermi_level": {"−1.5 to 0 eV": 1.37, "−0.3 to 0 eV": 0.55, "0 to 0.3 eV": 0.62, "0 to 1.5 eV": 0.48}, "shares_at_the_fermi_level_percent": {"Ni 3d": 73, "Se 4p": 17, "Si 3p": 4, "the rest": 6}, "states_at_the_fermi_level_per_eV_per_atom_of_its_element": {"Ni 3d": 0.47, "Si 3p": 0.17, "Se 4p": 0.33}}, "ground_state": {"method": "r²SCAN", "program": "our DFT code", "energy_above_hull_meV_per_atom": 52, "magnetic_order": "ferrimagnetic"}, "notes_on_the_results": {"notes": ["Within 1.5 eV of the Fermi level the density of states, per eV and atom and averaged over about 0.1 eV, is highest (2.56) at −1.20 eV. It stays above half of that from −2.12 to −0.98 eV, which reaches beyond those 1.5 eV. Within 1.5 eV of the Fermi level it is lowest (0.17) at the upper end of that range.", "The remaining notes are on the crystal's structure and ground state.", "DFT often gives a metal weak moments that the real one lacks, so this one's may not be real."]}, "run_times": {"this_property": ["Our DFT code, r²SCAN single point with density of states, 2 runs (18 atoms, 3,610-point k-mesh for the density of states, spin-polarised): 27 min (500 k-points) and 85 min (1,800 k-points) on 16 vCPUs (AMD EPYC)."]}}